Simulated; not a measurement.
{"formula": "Fe2Pt9Ga", "space_group": "P4/mmm", "property": "relaxed structure and formation energy", "method": {"name": "r²SCAN", "program": "our DFT code", "known_error": "On magnetic metals in our tests, it missed measured formation enthalpies by 0.08 eV per atom and volumes by 2% on average. Its competing phases and elements may have used any of our builds. Put on one zero, their energies agreed within 0.13 meV per atom in nine of ten, but about one magnetic run in fifty ended in another state."}, "notes": ["A learned potential took the relaxation's first steps, and DFT finished it. No distortion of lower symmetry was looked for, except any that an order of spins or orbitals brings, so the crystal may be unstable against one.", "The values with spin–orbit coupling rest on a further run, with no atom moved and the spins started along c. All the others leave it out. In our tests on six compounds, our DFT code and VASP differed by 0.01 eV per atom on average in the coupling's effect on the formation energy.", "The hull is built from a list of measured and predicted phases of these elements, in the same method. Most of those were relaxed by a learned potential and then loosely by DFT, which in a few left the potential's cell as it was.", "In our tests the cohesive energies of 22 transition metals missed by 0.4 eV per atom on average, and a compound carries its elements' errors in proportion.", "The states at the Fermi level are averaged over about 0.1 eV.", "A label such as Pt1 counts that element's sites, in the structure's order.", "The formation energy is relative to ferromagnetic bcc Fe, fcc Pt and α-Ga.", "Our list of phases has no other structure of this formula, so none was compared.", "r²SCAN puts the magnetic metals Cr, Fe and Co too low in energy beside many of their compounds, so one that has been made can seem unstable, most of all where that element is among its competing phases. In our tests, the formation energies of CoSb, Co₂P, Zr₂Co, HfCo₂, FeGe, FeSi and Cr₃Si lay about 0.1 to 0.2 eV per atom above measured ones, but those of Pt's alloys with Cr or Fe (CrPt₃, FePt, FePt₃ and Fe₃Pt) lay about as far below.", "r²SCAN can give a metal moments that are too large, or that the real one lacks, and can choose the wrong order."], "caution": "Some of these results are doubtful; see the notes after them.", "structure": {"cell": {"a": 3.885, "c": 11.723}, "sites": [["Fe", "2g", 0, 0, 0.3332], ["Pt", "1c", 0.5, 0.5, 0], ["Pt", "2e", 0, 0.5, 0.5], ["Pt", "2h", 0.5, 0.5, 0.3339], ["Pt", "4i", 0, 0.5, 0.169], ["Ga", "1a", 0, 0, 0]], "relaxed_in": "r²SCAN", "before_relaxation": {"source": "a calculated one from the Alexandria database", "space_group": "P4/mmm", "cell": {"a": 3.93, "c": 11.758}, "sites": [["Fe", "2g", 0, 0, 0.3328], ["Pt", "1c", 0.5, 0.5, 0], ["Pt", "2e", 0, 0.5, 0.5], ["Pt", "2h", 0.5, 0.5, 0.3348], ["Pt", "4i", 0, 0.5, 0.1702], ["Ga", "1a", 0, 0, 0]]}}, "values": {"formation_energy_eV_per_atom": -0.352, "energy_above_hull_meV_per_atom": 6, "cohesive_energy_eV_per_atom": 5.63, "band_gap_eV": 0.0, "states_at_fermi_level_per_eV_per_atom": 0.69, "unenhanced_sommerfeld_coefficient_mJ_per_K2_per_mol_of_atoms": 1.63, "density_g_per_cm3": 18.18, "volume_Å3_per_atom": 14.75, "magnetic_order": "antiferromagnetic", "kind_of_order_is_decided_in_this_method": true, "net_moment_μB_per_formula_unit": 0.0, "formation_energy_with_spin_orbit_eV_per_atom": -0.329, "band_gap_with_spin_orbit_eV": 0.0, "states_at_fermi_level_with_spin_orbit_per_eV_per_atom": 0.69, "dimensions_of_bonding": 3, "is_polar": false, "nearest_neighbours_Å": {"Fe–Pt": 2.74, "Pt–Pt": 2.74, "Pt–Ga": 2.75}, "neighbours": {"Fe": "12 Pt (4 at 2.74, 4 at 2.75 and 4 at 2.76 Å) [cuboctahedron]", "Pt1": "4 Ga at 2.75 Å and 8 Pt at 2.77 Å [cuboctahedron]", "Pt2": "8 Pt at 2.75 Å and 4 Fe at 2.76 Å [cuboctahedron]", "Pt3": "8 Pt (4 at 2.74 and 4 at 2.75 Å) and 4 Fe at 2.75 Å [cuboctahedron]", "Pt4": "2 Fe at 2.74 Å, 8 Pt (2 at 2.74, 4 at 2.75 and 2 at 2.77 Å) and 2 Ga at 2.77 Å [cuboctahedron]", "Ga": "12 Pt (4 at 2.75 and 8 at 2.77 Å) [cuboctahedron]"}, "shortest_distances_of_other_pairs_Å": {"Fe–Fe": 3.89, "Ga–Ga": 3.89, "Fe–Ga": 3.91}, "lowest_mixture_of_other_formulas": [{"formula": "FePt3", "space_group": "Pm-3m", "share_of_atoms": 0.667, "formation_energy_eV_per_atom": -0.297, "structure_is_from": "the Materials Project"}, {"formula": "Pt3Ga", "space_group": "P4/mbm", "share_of_atoms": 0.333, "formation_energy_eV_per_atom": -0.48, "structure_is_from": "the Materials Project"}], "energy_above_that_mixture_meV_per_atom": 6}, "notes_on_the_results": {"notes": ["In its magnetic order, a distortion strains the crystal by up to 0.4%, which is averaged out in the structure that is given."]}, "run_times": {"relaxation_and_ground_state": ["The learned potential PET-OMat, first guess at the structure, which DFT may not use (12 atoms): 9 s on 4 vCPUs (Intel Xeon).", "Our DFT code, r²SCAN single point, 8 runs (12 atoms): from 11 s (243 k-points, light settings) to 28 s (243 k-points, spin-polarised, light settings) on 4 vCPUs (Intel Xeon), summing to 2.7 min.", "Our DFT code, r²SCAN single point, 13 runs (spin-polarised): from 8 s (24 atoms, 100 k-points, light settings) to 61 s (24 atoms, 320 k-points) on 16 vCPUs, summing to 4.1 min.", "Our DFT code, r²SCAN relaxation, 2 runs (spin-polarised): 17 s (12 atoms, 200 k-points, 4 steps) and 37 s (24 atoms, 120 k-points, 5 steps) on 16 vCPUs (AMD EPYC).", "Our DFT code, r²SCAN single point with band energies (24 atoms, 320 k-points, bands at 113 k-points, spin-polarised): 86 s on 16 vCPUs (AMD EPYC).", "Our DFT code, r²SCAN single point with density of states (24 atoms, 60 k-points, 480-point k-mesh for the density of states, spin-polarised): 42 s on 16 vCPUs (Intel Xeon).", "Our DFT code, r²SCAN+SOC single point with density of states (24 atoms, 60 k-points, 480-point k-mesh for the density of states): 3.0 min on 16 vCPUs (AMD EPYC).", "Together these used 2.9 vCPU-hours."]}}